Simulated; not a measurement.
{"formula": "NbMn2P12", "space_group": "C2/c", "property": "band gap and magnetic moments under pressure", "method": {"name": "r²SCAN, from cells of slightly less and more volume with the shape and atoms relaxed, at 0 K", "program": "dft", "known_error": "In our tests of r²SCAN on nine mostly stiff crystals without moments, the gap's dE/d ln V was on average 1.0 eV from the measured one and its dE/dP 7 meV per GPa, though a soft crystal's error per GPa can be many times that, and those tests say nothing of a magnet's slopes."}, "notes": ["Those differ slightly, which adds to the error of any difference between the runs, and can by itself fail a check.", "The remaining notes are on the crystal's structure and ground state.", "r²SCAN can choose the wrong magnetic order, or give one to a crystal that really has none."], "caution": "The crystal's structure or ground state is in some doubt; see the notes after the results.", "values": {"gap_slope_with_pressure_meV_per_GPa": -16.7, "gap_slope_with_log_volume_eV": 2.33, "least_direct_gap_slope_with_log_volume_eV": 1.66, "log_moment_slope_with_log_volume": 4.64, "hydrostatic_bulk_modulus_GPa": 139}, "structure": {"cell": {"a": 16.126, "b": 5.79, "c": 10.662, "beta": 115.74}, "sites": [["Nb", "4e", 0, 0.1965, 0.25], ["Mn", "8f", 0.1816, 0.3106, 0.0469], ["P", "8f", 0.0333, 0.4484, 0.9297], ["P", "8f", 0.0637, 0.1481, 0.6664], ["P", "8f", 0.1188, 0.0492, 0.5083], ["P", "8f", 0.1572, 0.3276, 0.2434], ["P", "8f", 0.1788, 0.3254, 0.8381], ["P", "8f", 0.2264, 0.3219, 0.5739]], "relaxed_in": "r²SCAN", "starting_structure": "a calculated one from the Materials Project"}, "ground_state": {"method": "r²SCAN", "program": "dft", "energy_above_hull_meV_per_atom": 0, "band_gap_eV": 0.25, "magnetic_order": "antiferromagnetic"}, "notes_on_the_results": {"notes": ["With 1% less and more volume (steps of 0.01 in ln V), and the shape and atoms relaxed, in the same magnetic order, the pressure changes by +1.43 and −1.36 GPa, which is a bulk modulus of 139 GPa. Each 1% of volume changes a by 0.35%, b by 0.31% and c by 0.34%, and the angles too.", "The r²SCAN gap changes by −24 meV when squeezed and by +23 meV when stretched, so dE/d ln V is 2.33 eV and dE/dP is −16.7 meV per GPa.", "The least direct gap changes by −17 meV when squeezed and by +17 meV when stretched, so its dE/d ln V is 1.66 eV and its dE/dP is −11.9 meV per GPa.", "The integral of the spin density's size, which is 0.08 μB per atom, changes by −3.72% when squeezed and by +5.56% when stretched, so d ln m/d ln V is 4.64.", "The remaining notes are on the crystal's structure and ground state.", "Calculated moments can open a gap as narrow as this crystal's in one that is really a metal, as r²SCAN's do in TaSe₂, though a real gap may also be wider."]}, "run_times": {"this_property": ["r²SCAN relaxation in a fixed cell, 6 runs (30 atoms, 108 k-points, spin-polarised): from 77 s (1 step) to 4.3 min (6 steps) on 16 vCPUs (AMD EPYC), summing to 17 min.", "r²SCAN relaxation in a fixed cell (30 atoms, 108 k-points, spin-polarised, 6 steps): 13 min on 16 vCPUs (AMD EPYC).", "r²SCAN single point with band energies, 3 runs (30 atoms, 108 k-points, bands at 106 k-points, spin-polarised): 1.9 to 2.1 min each on 16 vCPUs (AMD EPYC), summing to 6.2 min.", "Together these used 9.5 vCPU-hours."]}}